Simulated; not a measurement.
{"formula": "Cu4NiS4", "space_group": "I-42m", "property": "magnetic ground state among collinear orders", "method": {"name": "r²SCAN", "program": "dft", "known_error": "On metals of V to Ni other than oxides and halides in our tests, it told rightly whether a magnet has a net moment or is an antiferromagnet in 82 of 96, made strong magnets' net moments 14% too large on average, and gave moments to 13 of 22 that have no magnetic order. Its competing phases and elements may have used any of our builds. Put on one zero, their energies agreed within 0.13 meV per atom in nine of ten, but about one magnetic run in fifty ended in another state."}, "notes": ["The moments are spins alone, and a site's is that within a sphere whose radius is about 0.4 of its atom's shortest bond.", "A label such as Cu1 counts that element's sites, in the structure's order.", "Plain r²SCAN's moments in the antiferromagnetic metals that we tested were about right where the measured ones are large, but 1 to 2 μB too high where those are about 2 μB or less. Plain r²SCAN also gives moments, small or large, to many metals that have no magnetic order."], "caution": "Some of these results are doubtful; see the notes after them.", "values": {"magnetic_order": "antiferromagnetic", "kind_of_order_is_decided_in_this_method": true, "net_moment_μB_per_formula_unit": 0.0, "site_moments_μB": {"Cu1": [0.1, -0.1], "Ni": [0.83, -0.83], "S": [0.08, -0.08]}, "list_of_orders": [{"order": "the ground state's order (spins opposed in none of the Ni–Ni pairs at 5.28 Å and all at 6.43 Å)", "energy_meV_per_magnetic_atom": -23}, {"order": "spins opposed in half of the Ni–Ni pairs at 5.28 Å and half at 6.43 Å", "energy_meV_per_magnetic_atom": -21}, {"order": "parallel spins (0.6 μB on Ni)", "energy_meV_per_magnetic_atom": 0}, {"order": "spins opposed in all of the Ni–Ni pairs at 5.28 Å and half at 6.43 Å", "energy_meV_per_magnetic_atom": 0.2}]}, "structure": {"cell": {"a": 5.278, "c": 10.484}, "sites": [["Cu", "4c", 0, 0.5, 0], ["Cu", "4e", 0, 0, 0.2532], ["Ni", "2a", 0, 0, 0], ["S", "8i", 0.2471, 0.2471, 0.1253]], "relaxed_in": "r²SCAN", "starting_structure": "a calculated one from the Alexandria database"}, "ground_state": {"method": "r²SCAN", "program": "dft", "energy_above_hull_meV_per_atom": 35}, "notes_on_the_results": {"notes": ["By their coarse meshes of k-points, the list's energies can be several meV off.", "Spins are parallel out to 5.28 Å, and opposed in all of the Ni–Ni pairs at 6.43 Å and in none at 7.46 Å. The spins form alternating (001) layers, 5.2 Å apart.", "This is the lowest state found from seven collinear starts. The list's distances and energies, per Ni, are from rougher runs with fewer k-points, on the structure relaxed from parallel spins. With the full k-points, and relaxed only where that promised a gain, this state lies 15.9 meV per Ni below parallel spins. Relaxing this order promised next to no gain, so its structure is the one to which the parallel start relaxed. The list leaves out the state without moments, which lies at +23."]}}